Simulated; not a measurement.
{"material": "amorphous La₅₁Ta₄₉ oxide", "nominal_atomic_percent": {"La": 17.06, "O": 66.56, "Ta": 16.39}, "how_its_cells_were_made": "The learned potential PET-MAD-S 1.6 cooled 6 melts of about 102 atoms (starting temperature 4000 to 4500 K) at 87 to 98 K/ps, with its pressure corrected to DFT's, to 45% of their starting temperature, and then to 300 K in a few ps. VASP, in r²SCAN+rVV10 without spin, then relaxed each glass's atoms and volume at 0 K. Springs kept the hot anions from pairing. So fast a quench leaves more disorder than a real glass has, and the composition may really crystallise or unmix.", "cell": "Number 3 of 6. One cell's values scatter about the glass's.", "atoms_in_the_cell": {"La": 17, "O": 68, "Ta": 17}, "structure": {"method": "A learned potential's quench, last relaxed in r²SCAN+rVV10 by our DFT code.", "cubic_cell_side_angstrom": 11.534, "positions_angstrom": {"La": [[2.28, 9.9, 8.54], [5.49, 8.12, 5.91], [4.15, 2.25, 2.46], [8.88, 3.07, 10.56], [9.08, 8.84, 10.59], [3.09, 6.19, 8.34], [8.7, 5.58, 4.86], [0.36, 9.37, 3.06], [5.39, 5.51, 11.4], [9.04, 9.43, 6.49], [0.39, 0.63, 0.06], [10.75, 1.03, 3.96], [2.55, 2.15, 8.52], [1.99, 3.94, 5.25], [5.56, 4.04, 6.44], [6.85, 0.08, 0.53], [2.71, 6.3, 2.45]], "O": [[5.36, 6.09, 7.55], [8.33, 1.44, 4.63], [9.78, 0.11, 10.51], [3.34, 4.2, 7.01], [6.29, 1.08, 2.88], [7.73, 0.02, 7.3], [8.68, 7.26, 8.97], [8.06, 9.94, 1.54], [3.63, 4.47, 9.92], [0.98, 8.72, 10.3], [7.67, 5.92, 2.71], [10.52, 7.15, 0.12], [2.03, 10.64, 1.09], [3.42, 4.1, 1.08], [6.01, 6.1, 4.9], [0.52, 0.43, 8.95], [10.38, 5.51, 2.95], [4.21, 10.22, 5.22], [10.07, 9.82, 8.51], [10.4, 6.02, 6.42], [1.54, 7.97, 7.3], [4.11, 8.49, 7.9], [8.04, 8.01, 4.95], [3.99, 9.42, 10.37], [7.84, 7.13, 0.34], [4.12, 4.46, 3.83], [9.61, 8.02, 2.59], [3.29, 8.5, 3.32], [3.58, 0.01, 3.18], [7.12, 4.84, 9.84], [5.24, 10.9, 8.47], [1.59, 2.71, 10.68], [7.76, 5.29, 7.07], [11.11, 11.32, 2.16], [2.85, 6.54, 0.08], [1.11, 7.8, 1.6], [1.15, 5.71, 10.04], [4.5, 0.91, 0.5], [7.11, 2.41, 7.15], [6.16, 3.69, 1.97], [4.94, 9.99, 1.3], [9.5, 2.97, 3.05], [0.66, 2.89, 7.08], [9.4, 4.67, 0.74], [5.73, 7.21, 9.84], [11.11, 8.49, 5.31], [4.8, 2.05, 7.99], [10.15, 0.31, 6.52], [10.83, 2.56, 0.64], [0.84, 4.96, 1.09], [1.03, 5.4, 7.18], [2.68, 0.18, 10.16], [8.03, 2.01, 1.1], [1.56, 6.36, 4.68], [6.94, 9.82, 10.31], [2.61, 0.19, 7.04], [6.81, 8.54, 7.71], [9.24, 10.37, 4.16], [9.45, 1.91, 8.42], [0.65, 3.03, 3.25], [6.95, 1.4, 9.97], [3.28, 1.95, 4.9], [1.2, 11.19, 4.6], [10.37, 4.32, 9.1], [5.06, 6.41, 2.03], [6.24, 9.34, 3.68], [6.99, 3.78, 4.31], [9.7, 3.37, 6.12]], "Ta": [[8.22, 9.16, 3.24], [8.72, 1.68, 6.47], [9.13, 6.41, 1.43], [5.85, 5.22, 3.24], [7.17, 6.24, 8.57], [7.57, 2.46, 2.9], [3.54, 10.86, 0.07], [4.49, 9.87, 3.14], [0.51, 7.05, 6.07], [2.91, 0.12, 5.18], [10.96, 3.89, 2.02], [6.27, 0.94, 8.32], [10.29, 0.18, 8.67], [2.17, 4.39, 11.19], [10.93, 4.27, 7.41], [5.58, 9.06, 9.2], [0.91, 7.2, 11.32]]}}, "density": {"method": "The volume that VASP's r²SCAN+rVV10 gave after the learned potential's quench.", "known_error": "It was 4% from the measured density (root mean square) in 45 oxide glasses and dense films.", "g_per_cm3": 7.06}, "thermal_conductivity": {"method": "Calculated by the harmonic theory of Allen and Feldman, in r²SCAN+rVV10 without spin, by our plane-wave PAW DFT code. That relaxed the cell's atoms again at its volume, to 0.003 eV/Å, and found its force constants by perturbation theory, at 500 eV and Γ. They were interpolated to 4×4×4 wavevectors, with the long-ranged forces of the Born charges. A mode's diffusivity sums its couplings to the others by the heat flux, and we gave that sum's delta function a Gaussian's standard deviation of 0.92 meV, which is four spacings of the lower half of the modes. The modes have Bose–Einstein statistics, and the structure is frozen at every temperature. Anharmonicity, the long free paths of sound waves, any electrons' heat and a film's interfaces are left out.", "known_error": "It usually reads low, and it failed its check on films. For about 55 bulk oxide glasses at room temperature, it gave a median 0.8 of the measured value, and 0.65 to 1.1 for eight in ten. About a quarter of those were measured as diffusivities, which we multiplied by our own heat capacities. For 19 oxide and nitride films the median was 0.8 too, but that range was 0.5 to 1.6, and it predicted the changes between one laboratory's films no better than assuming none. In–Zn and In–Ga–Zn oxides read 0.45 to 0.75, and no oxide of Hf or Zr could be checked. Other temperatures are nearly unchecked, and the cold values can be much lower still, as Si₃N₄'s was at 100 K.", "at_300_k_w_per_m_k": 0.654, "along_x_y_and_z_at_300_k_w_per_m_k": [0.633, 0.654, 0.676], "by_temperature_w_per_m_k": {"100 K": 0.365, "150 K": 0.476, "200 K": 0.556, "250 K": 0.613, "300 K": 0.654, "400 K": 0.706, "500 K": 0.735, "600 K": 0.753}}, "dielectric_response": {"method": "Perturbation theory in r²SCAN+rVV10 by our DFT code, on a shifted 2×2×2 mesh, with the ions' part from the harmonic modes at Γ. One soft mode can dominate that part in a cell.", "known_error": "These weren't themselves checked against measurements. In 356 oxide cells both constants were a median 2% above those of a method in VASP, whose static constant erred by about 25% against measured oxides. That one was 1.6 to 1.8 times too high for five of nine films with much La or Zr, and only 0.4 to 0.6 of the four highest measured constants, those of Nb₂O₅, SrTa₂O₆, LaLuO₃ and a bismuth borate.", "electronic_dielectric_constant": 4.1, "static_dielectric_constant": 19.8, "mean_born_charges_e": {"La": 4.34, "O": -2.44, "Ta": 5.4}}, "run_times": ["r²SCAN+rVV10 relaxation, perturbation theory with a field and Allen–Feldman sums in our DFT code (102 atoms): 679 s on 16 vCPUs (AMD EPYC)."]}